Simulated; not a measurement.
{"formula": "Rb2LuSi4O10F", "space_group": "P2_1/m", "property": "relaxed structure and formation energy", "method": {"name": "r²SCAN", "program": "dft", "known_error": "On oxides and halides in our tests, it missed measured formation enthalpies by 0.07 eV per atom and volumes by 1% on average. Its competing phases and elements may have used any of our builds. Put on one zero, their energies agreed within 0.13 meV per atom in nine of ten, but about one magnetic run in fifty ended in another state."}, "notes": ["A learned potential took the relaxation's first steps, and DFT finished it. No distortion of lower symmetry was looked for, except any that an order of spins or orbitals brings, so the crystal may be unstable against one.", "The hull is built from a list of measured and predicted phases of these elements, in the same method. Most of those were relaxed by a learned potential and then loosely by DFT, which in a few left the potential's cell as it was.", "A label such as Rb1 counts that element's sites, in the structure's order.", "Our list of phases has no other structure of this formula, so none was compared.", "The gap in r²SCAN is typically 20 to 30% too narrow, by our tests."], "structure": {"cell": {"a": 11.683, "b": 8.537, "c": 11.854, "beta": 111.74}, "sites": [["Rb", "2e", 0.0021, 0.25, 0.4698], ["Rb", "2e", 0.0827, 0.25, 0.08], ["Rb", "2e", 0.4641, 0.25, 0.0302], ["Rb", "2e", 0.5551, 0.25, 0.4487], ["Lu", "4f", 0.2938, 0.0034, 0.7098], ["Si", "4f", 0.0172, 0.0688, 0.7542], ["Si", "4f", 0.224, 0.5675, 0.9638], ["Si", "4f", 0.2448, 0.0669, 0.3835], ["Si", "4f", 0.3866, 0.5625, 0.2281], ["O", "2e", 0.2775, 0.25, 0.3664], ["O", "2e", 0.5975, 0.25, 0.7836], ["O", "2e", 0.8183, 0.25, 0.0363], ["O", "2e", 0.9704, 0.25, 0.7466], ["O", "4f", 0.094, 0.0293, 0.8987], ["O", "4f", 0.096, 0.0335, 0.6734], ["O", "4f", 0.1054, 0.0419, 0.2831], ["O", "4f", 0.2563, 0.0239, 0.5166], ["O", "4f", 0.2734, 0.5039, 0.1044], ["O", "4f", 0.3204, 0.5394, 0.9011], ["O", "4f", 0.3418, 0.5345, 0.3424], ["O", "4f", 0.4903, 0.53, 0.7533], ["F", "2e", 0.3212, 0.25, 0.7498], ["F", "2e", 0.732, 0.25, 0.3228]], "relaxed_in": "r²SCAN", "before_relaxation": {"source": "a measured one from the Crystallography Open Database", "space_group": "P2_1/m", "cell": {"a": 11.669, "b": 8.524, "c": 11.816, "beta": 111.75}, "sites": [["Rb", "2e", 0.0006, 0.25, 0.4714], ["Rb", "2e", 0.0821, 0.25, 0.0791], ["Rb", "2e", 0.4642, 0.25, 0.0311], ["Rb", "2e", 0.5531, 0.25, 0.4504], ["Lu", "4f", 0.2933, 0.0033, 0.7094], ["Si", "4f", 0.0177, 0.0686, 0.7555], ["Si", "4f", 0.2249, 0.5677, 0.9645], ["Si", "4f", 0.2433, 0.0665, 0.3834], ["Si", "4f", 0.3867, 0.5626, 0.2297], ["O", "2e", 0.2741, 0.25, 0.3674], ["O", "2e", 0.5979, 0.25, 0.7796], ["O", "2e", 0.8167, 0.25, 0.037], ["O", "2e", 0.9726, 0.25, 0.7485], ["O", "4f", 0.0945, 0.0289, 0.9002], ["O", "4f", 0.0957, 0.032, 0.6743], ["O", "4f", 0.1052, 0.0401, 0.2818], ["O", "4f", 0.2534, 0.0222, 0.5157], ["O", "4f", 0.2743, 0.5054, 0.1053], ["O", "4f", 0.321, 0.5384, 0.902], ["O", "4f", 0.3423, 0.5316, 0.3435], ["O", "4f", 0.4898, 0.5289, 0.7519], ["F", "2e", 0.319, 0.25, 0.7478], ["F", "2e", 0.7305, 0.25, 0.3218]]}}, "values": {"formation_energy_eV_per_atom": -3.132, "energy_above_hull_meV_per_atom": 0, "cohesive_energy_eV_per_atom": 6.12, "band_gap_eV": 5.44, "gap_is_direct": false, "least_direct_gap_eV": 5.47, "density_g_per_cm3": 3.85, "volume_Å3_per_atom": 15.25, "magnetic_order": "none", "dimensions_of_bonding": 3, "is_polar": false, "nearest_neighbours_Å": {"Si–O": 1.58, "Lu–F": 2.16, "Rb–O": 2.9}, "neighbours": {"Rb1": "9 O (4 at 2.91 to 2.93 and 5 at 3.39 to 3.44 Å) and 1 F at 2.99 Å [3 more O at 3.84 to 3.87 Å]", "Rb2": "10 O at 2.90 to 3.31 Å [1 more O at 3.67 Å]", "Rb3": "8 O (2 at 2.95, 4 at 3.06 and 2 at 3.45 Å) and 1 F at 3.12 Å [1 more F at 3.71 Å]", "Rb4": "9 O at 2.93 to 3.37 Å and 1 F at 2.96 Å [1 more O at 3.81 Å]", "Lu": "2 F at 2.16 and 2.20 Å and 4 O (1 at 2.17, 1 at 2.18 and 2 at 2.20 Å) [LuF₂O₄ octahedron, angles 86 to 96°]", "Si1, Si2, Si3 and Si4": "4 O at 1.58 to 1.65 Å [SiO₄ tetrahedron, angles 103 to 114°]", "O1 and O5": "2 Si at 1.64 to 1.65 Å (130 to 145° apart) and 2 Rb at 2.90 to 3.31 Å", "O2": "2 Si at 1.62 Å (161° apart)", "O3": "2 Si at 1.63 Å (145° apart) and 1 Rb at 2.94 Å", "O4": "2 Si at 1.63 Å (143° apart) and 1 Rb at 3.44 Å", "O6, O10 and O12": "1 Si at 1.58 Å, 1 Lu at 2.18 to 2.20 Å and 2 Rb at 2.91 to 3.06 Å", "O7, O9 and O11": "2 Si at 1.63 to 1.65 Å (132 to 144° apart) and 2 Rb (1 at 2.92 to 3.04 and 1 at 3.37 to 3.45 Å)", "O8": "1 Si at 1.58 Å, 1 Lu at 2.17 Å and 2 Rb at 3.13 and 3.41 Å", "F1": "2 Lu at 2.16 Å (155° apart) and 1 Rb at 3.12 Å", "F2": "2 Lu at 2.20 Å (159° apart) and 2 Rb at 2.96 and 2.99 Å"}, "shortest_distances_of_other_pairs_Å": {"Si–Si": 2.99, "Lu–Si": 3.45, "Rb–Si": 3.65, "Rb–Lu": 3.71}, "lowest_mixture_of_other_formulas": [{"formula": "Rb2Si7O15", "space_group": "Cc", "share_of_atoms": 0.502, "formation_energy_eV_per_atom": -2.924, "structure_is_by_analogy": true}, {"formula": "Rb3LuSi3O9", "space_group": "Pmn2_1", "share_of_atoms": 0.251, "formation_energy_eV_per_atom": -2.946, "structure_is_by_analogy": true}, {"formula": "Lu2Si2O7", "space_group": "C2/m", "share_of_atoms": 0.158, "formation_energy_eV_per_atom": -3.485, "structure_is_from": "the Materials Project"}, {"formula": "Rb2LuF5", "space_group": "Pnma", "share_of_atoms": 0.089, "formation_energy_eV_per_atom": -3.712, "structure_is_by_analogy": true}], "energy_above_that_mixture_meV_per_atom": -44}, "measured": ["Measured at 298 K: a = 11.669 Å, b = 8.524 Å, c = 11.816 Å and β = 111.75° (Kahlenberg and Manninger, Acta Crystallographica E, 2014; COD 2239474). The relaxed volume is 0.6% larger. In the measured cell, the relaxed fractional coordinates put every atom within 0.05 Å of its measured place.", "Measured: volume 15.16 Å³/atom (298 K, diffraction)."], "notes_on_the_results": {"notes": ["Through its 4 O and 2 F, Lu shares corners with 2 Lu (Lu–F–Lu 155 to 159°) and 4 Si. Through its 4 O, each Si shares corners with 1 Lu and 3 Si (Si–O–Si 130 to 161°). That count leaves out Rb.", "The formation energy is relative to bcc Rb, hcp Lu (ferromagnetic in r²SCAN, unlike the real metal; the moments lower that metal by about 25 meV per Lu atom), diamond Si, O₂ molecules and F₂ molecules.", "The relaxed crystal is itself among the listed phases, one from the Materials Project, and the Materials Project or the COD lists a sample in its space group.", "No moments survive from a start with parallel spins.", "The band gap is indirect, from the zone-boundary point k = (0.5, 0.5, −0.5) to Γ. The least direct gap lies at Γ. Here k is in the reciprocal axes of the conventional cell."]}, "run_times": {"relaxation_and_ground_state": ["The learned potential PET-MAD, first guess at the structure, which DFT may not use (72 atoms): 25 s on 4 vCPUs (Intel Xeon).", "r²SCAN single point, 2 runs (72 atoms): 18 s (12 k-points, spin-polarised) and 48 s (48 k-points) on 16 vCPUs.", "r²SCAN relaxation (72 atoms, 12 k-points, 5 steps): 23 s on 16 vCPUs (AMD EPYC).", "r²SCAN single point with band energies, 2 runs (72 atoms, 12 k-points): 37 s (bands at 21 k-points) and 55 s (bands at 49 k-points) on 16 vCPUs (AMD EPYC).", "Together these used 50 vCPU-minutes."]}}